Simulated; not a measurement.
{"kind": "the pinning of a ferroelectric domain wall by a point defect", "material": "Hf₀.₅Zr₀.₅O₂ (ordered, in planes that alternate along c)", "phase": "the polar orthorhombic phase (Pca2₁), with its long axis a, its polar and spacer layers of oxygen stacked along b, and its polar axis c. Its non-polar parent is taken as the cubic fluorite", "condition": "a bulk crystal strained across its polar axis, by +1% in both directions, with c relaxed, as in a film", "wall": "180° wall on (010), with the tetragonal pattern reversed and the polar layers in register, which is locally Pbca", "domains": "B is A under the operation (a,b,−c) about a cation's site of the cubic fluorite. The tetragonal pattern is the oxygen columns' alternating shift along a.", "route": "As the wall moves, the threefold oxygens pass through the cations' plane, into the next tetrahedron along c. A layer that is half switched shears towards the monoclinic phase, and isn't counted as a form of this wall.", "defect": "La in place of Hf, with a charge of −1", "site": "at (0, 0, 0) of the non-polar parent's cell", "method": "Plane-wave PAW DFT at 0 K, with no applied field and no zero-point energy, in our DFT code, whose builds are named with the runs below. The main method is r²SCAN+rVV10, on whose forces the structures were relaxed. The periodic cell has 168 sites and two walls, and is 36 Å long. Its vectors are held at the clean cell's, midway through a step. The defect repeats every 7.3 Å along the wall, one to 53 Å², and every energy is for that area. A uniform background balances its charge, with no correction. Its images make a charged sheet, whose field can attract a wall that is more polarisable than a domain. One wall was put at 4 places, 5.1 Å apart. At each, the defect began on its own site, wherever the switching had carried that, and its diffusion wasn't searched. Deep in a domain the defect lies 11.4 Å or more from either wall. Each time DFT relaxed it, the learned potential PET-MAD then relaxed 11 shaken copies, and DFT tried the lowest other forms that it found, and those from the wall's other places, if any. PET-MAD also relaxed up to 10 starts each time with one nearby oxygen moved by about 1 Å. DFT tried up to three low forms from those, and any like forms from the other places, short of a hop, which lowered none of the structures. A wall's stated distance leaves out any slide or lean of under a fifth of a step. At its lowest place, the host's moves and any empty site count from a clean cell whose wall lies only about there, which can shift them by 0.1 Å or more. A climbing elastic band joins each place to the next. It began on the clean wall's path, and on another too where PET-MAD found a lower one from other orders of the moving rows. The values in r²SCAN, PBEsol, LDA and HSE06 are single points on the main method's structures, stretched to each one's own lattice, which tend to agree better than separate relaxations would. Our DFT code's energies are on a shifted 2×2×1 k-mesh, at a cutoff of 540 eV (510 in HSE06). Its search for lower electronic states was on for each of those points, which were closed shells, without spin.", "numerical_checks": "For 55 cases in AlN, GaN and ZnO, a cell of 1.5 or 2 times the area, with longer columns, changed 54 bindings by 0.012 eV on average (7% of their mean size, and 0.15 eV at most, though some under 0.04 eV rose by half or more), and one by 0.22 eV, or 46% (GaN's N vacancy with a charge of +3, which took another form in the wider cell). But the barrier through the defect, less the clean wall's, fell in 46 of the 47 that have one, on average by about 100% of its mean size, and in nine enough to change its sign. For three defects in PbTiO₃, at 2.25 times the area, those two changes were 27% and 87%. For six at HfO₂'s Pbca wall, at twice the area, they were 7% and 104%, and for a charged vacancy the second changed sign. At another of HfO₂'s (010) walls three bindings fell by 8 to 38%, most for a charged vacancy that had held the wall partway through a step. So barriers, and such bindings, hold only for the cell that is named. Other walls of fluorites, and the niobates, hadn't been compared so. In 16 cases VASP's bindings on the same structures differed by 4% on average. Three times as many shaken copies changed none of 15 defects in AlN, HfO₂ and PbTiO₃ by over 1 meV, but shakes can miss a lower form altogether. Only fluorites can have had such starts, and the method says if they did. ", "series": ["The 180° wall on (010), with the tetragonal pattern reversed and the polar layers in register, which is locally Pbca, moving so that the threefold oxygens pass through the cations' plane, into the next tetrahedron along c, in Hf₀.₅Zr₀.₅O₂ (ordered, in planes that alternate along c), a bulk crystal strained across its polar axis, by +1% in both directions, with c relaxed, as in a film, with a defect at (0, 0, 0) of the non-polar parent's cell, in a supercell of 168 sites, changing the defect", "The 180° wall on (010), with the tetragonal pattern reversed and the polar layers in register, which is locally Pbca, moving so that the threefold oxygens pass through the cations' plane, into the next tetrahedron along c, in Hf₀.₅Zr₀.₅O₂ (ordered, in planes that alternate along c), with La in place of Hf, with a charge of −1, at (0, 0, 0) of the non-polar parent's cell, changing the biaxial strain"], "lab_check": "No measured wall energy, barrier or binding energy was found for HfO₂ or ZrO₂, so these values are unchecked. Of the first twelve 180° walls calculated in Hf₀.₅Zr₀.₅O₂, the main method's lowest is the one that is locally Pbca, which is the one that has been imaged (PMC8814215). That is a weak test, since earlier calculations agree. A preprint's line scans find more La at two of HfO₂'s walls than in the domains (arXiv:2603.15041), and our mark, set beforehand, was that La paired with a vacancy binds by over 0.05 eV at more than half of the walls. It does so at four of the six that were calculated, one of them by only 0.07 eV, and the other two give no binding, since the vacancy hops. That too is weak, as it tests only a sign, and our rule for telling a hop was settled after those runs.", "frame": "The wall lies in the xy plane, with the domain A above it and B below, and a step moves it upwards, so that B grows. From the non-polar parent, A's cations are shifted against its anions towards +x, and B's towards −x, and at a 90° wall both towards +z as well. A row is a line of atoms along x.", "meanings": "The binding energy is how far the lowest of the wall's places lies below the defect deep in the domain that it prefers. It's about zero or negative for a defect that repels the wall. The highest climb is the largest rise from any place to a later one as the wall passes, where steps beyond those calculated are taken to have the clean barrier.", "binding_energy_eV": {"r²SCAN+rVV10": 0.089, "r²SCAN": 0.093, "PBEsol": 0.08, "LDA": 0.073, "HSE06": 0.095}, "energy_deep_in_B_less_that_deep_in_A_eV": {"r²SCAN+rVV10": 0.0, "r²SCAN": 0.0, "PBEsol": 0.0, "LDA": 0.0, "HSE06": 0.0}, "clean_wall's_barrier_eV": {"r²SCAN+rVV10": 0.78, "r²SCAN": 0.82, "PBEsol": 0.762, "LDA": 0.783, "HSE06": 0.897}, "barrier_of_the_step_through_the_defect_upwards_and_downwards_eV": {"r²SCAN+rVV10": [0.854, 0.774], "r²SCAN": [0.908, 0.841], "PBEsol": [0.832, 0.76], "LDA": [0.822, 0.741], "HSE06": [0.981, 0.927]}, "highest_climb_to_pass_the_defect_upwards_and_downwards_eV": {"r²SCAN+rVV10": [0.957, 0.869], "r²SCAN": [0.989, 0.912], "PBEsol": [0.928, 0.848], "LDA": [0.957, 0.884], "HSE06": [1.06, 0.992]}, "agreement": "The methods agree on the sign of the defect's binding energy to the wall, and span 23% of the largest value. The methods include one that is about zero for the barrier of the step through the defect, as the mean of its two directions, less the clean wall's, and span 102% of the largest value. The methods agree on the sign of the highest climb to pass the defect, in the harder direction, less the clean wall's barrier, and span 8% of the largest value.", "as_the_wall_passes": {"states": ["defect deep in A", "wall 8.9 Å below the defect", "top of band 1", "wall 3.8 Å below the defect", "top of band 2", "wall 1.3 Å above the defect", "top of band 3", "wall 6.3 Å above the defect", "defect deep in B"], "energies_eV": {"r²SCAN+rVV10": [0.0, -0.01, 0.661, -0.089, 0.766, -0.008, 0.869, 0.008, 0.0], "r²SCAN": [0.0, -0.011, 0.699, -0.093, 0.815, -0.026, 0.896, 0.006, 0.0], "PBEsol": [0.0, -0.009, 0.656, -0.08, 0.752, -0.009, 0.848, 0.008, 0.0], "LDA": [0.0, -0.007, 0.681, -0.073, 0.749, 0.008, 0.884, 0.009, 0.0], "HSE06": [0.0, -0.012, 0.776, -0.095, 0.886, -0.041, 0.965, 0.006, 0.0]}}, "in_r²SCAN+rVV10": {"clean_wall_energy_mJ_per_m2": -9, "single_domain": {"lattice_Å": {"a": 5.303, "b": 5.089, "c": 5.032}, "tensile_stress_GPa": {"a": 4.4, "b": 4.6, "c": 0.0}, "change_of_polarisation_as_the_wall_passes_by_Berry_phases_µC_per_cm2": 136.8}, "deep_in_A": {"La in place of Hf": {"distances_to_the_nearest_counter_ions_Å": [2.24, 2.32, 2.39, 2.4, 2.43, 2.44, 2.48, 3.04], "Bader_charge": 2.14}, "furthest_move_of_a_host_atom": "O, by 0.34 Å"}, "deep_in_B": {"La in place of Hf": {"distances_to_the_nearest_counter_ions_Å": [2.24, 2.32, 2.39, 2.4, 2.43, 2.44, 2.48, 3.04], "Bader_charge": 2.14}, "furthest_move_of_a_host_atom": "O, by 0.34 Å"}, "at_the_lowest_of_the_wall's_places": {"La in place of Hf": {"distances_to_the_nearest_counter_ions_Å": [2.25, 2.32, 2.39, 2.41, 2.43, 2.45, 2.48, 3.08], "Bader_charge": 2.14}, "furthest_move_of_a_host_atom": "O, by 0.37 Å"}}, "from_the_last_filled_level_to_the_first_empty_one_on_the_k-mesh_deep_in_A_deep_in_B_and_at_the_lowest_place_eV": {"about": "The charged sheet bends the bands across this cell, which can narrow these by 1 eV or more, and in a squat cell its images can widen them. So they're neither the crystal's gap nor a lone defect's level.", "r²SCAN+rVV10": [4.16, 4.16, 4.2], "HSE06": [5.22, 5.21, 5.26], "with_the_walls_and_no_defect": {"r²SCAN+rVV10": 4.58, "HSE06": 5.7}}, "structure_in_r²SCAN+rVV10": {"about": "The atoms within 3.9 Å of the defect at the lowest of the wall's places, in Å from it.", "atoms": ["La 0.000 0.000 0.000", "O 0.737 -0.750 -1.992", "O -1.348 -1.427 1.244", "O 0.754 2.050 -0.978", "O -2.135 0.661 -0.908", "O 1.307 -1.604 1.270", "O 1.312 1.288 1.612", "O -1.332 1.404 1.558", "O -1.761 -1.946 -1.618", "O 3.127 0.600 -0.884", "O 0.545 -3.291 -0.857", "Zr 2.526 2.424 0.119", "Zr -2.543 2.416 0.114", "Zr 2.515 -0.238 2.497", "Zr -2.551 -0.232 2.494", "Hf -0.032 -2.601 2.517", "Zr -2.525 -0.240 -2.657", "O 0.670 -0.791 3.532", "Hf -0.001 2.755 2.457", "Hf 0.035 -2.535 -2.697", "Zr 2.596 -0.263 -2.673", "Zr 2.490 -2.888 0.114", "Zr -2.507 -2.880 0.119", "Hf 0.028 2.784 -2.667"]}, "run_times": ["r²SCAN+rVV10 relaxation of the unit cell in our DFT code, with starts or steps proposed by the learned potential PET-MAD, and its Berry phases, 2 runs (12 atoms): 55 to 118 s each on 8 vCPUs (AMD EPYC).", "r²SCAN+rVV10 relaxations and elastic bands of a clean wall in our DFT code, with starts or steps proposed by the learned potential PET-MAD and a rough term for long-range fields (84 atoms): 1,960 s on 16 vCPUs (AMD EPYC).", "r²SCAN+rVV10 single points in our DFT code, with a search for lower electronic states, 3 runs (84 to 168 atoms): 310 to 2,271 s each on 16 vCPUs (AMD EPYC, Intel Xeon).", "r²SCAN+rVV10 relaxations and elastic bands of the clean wall in the defect's cell, in our DFT code, with starts or steps proposed by the learned potential PET-MAD (168 atoms): 2,421 s on 16 vCPUs (AMD EPYC).", "r²SCAN+rVV10 relaxations of the defect with the wall at one place, in our DFT code, with starts or steps proposed by the learned potential PET-MAD, 6 runs (168 atoms): 182 to 439 s each on 16 vCPUs (AMD EPYC, Intel Xeon).", "r²SCAN+rVV10 relaxations in our DFT code, where the defect's forms at the wall's places differed, from each other's: 5 s on 16 vCPUs (AMD EPYC).", "a search by the learned potential PET-MAD for forms of the defect with one anion moved far, and r²SCAN+rVV10 relaxations in our DFT code of any low ones, 6 runs: 61 to 148 s each on 16 vCPUs (AMD EPYC, Intel Xeon).", "r²SCAN+rVV10 elastic bands of one step of the wall, in our DFT code, with starts or steps proposed by the learned potential PET-MAD, 3 runs (168 atoms): 1,406 to 2,085 s each on 16 vCPUs (Intel Xeon).", "r²SCAN relaxation of the unit cell in our DFT code, with starts or steps proposed by the learned potential PET-MAD, and its Berry phases, 2 runs (12 atoms): 61 to 97 s each on 8 vCPUs (AMD EPYC).", "r²SCAN single points in our DFT code, with a search for lower electronic states, 2 runs (168 atoms): 679 to 1,648 s each on 16 vCPUs (Intel Xeon).", "PBEsol relaxation of the unit cell in our DFT code, with starts or steps proposed by the learned potential PET-MAD, and its Berry phases, 2 runs (12 atoms): 62 to 91 s each on 8 vCPUs (AMD EPYC).", "PBEsol single points in our DFT code, with a search for lower electronic states, 2 runs (168 atoms): 178 to 367 s each on 16 vCPUs (AMD EPYC, Intel Xeon).", "LDA relaxation of the unit cell in our DFT code, with starts or steps proposed by the learned potential PET-MAD, and its Berry phases, 2 runs (12 atoms): 55 to 94 s each on 8 vCPUs (AMD EPYC).", "LDA single points in our DFT code, with a search for lower electronic states, 2 runs (168 atoms): 146 to 648 s each on 16 vCPUs (AMD EPYC, Intel Xeon).", "HSE06 relaxation of the unit cell in our DFT code, with starts or steps proposed by the learned potential PET-MAD, 2 runs (12 atoms): 60 to 105 s each on 8 vCPUs (AMD EPYC).", "HSE06 single points in our DFT code, with a search for lower electronic states (168 atoms): 97 s on one H100.", "HSE06 single points in our DFT code, with a search for lower electronic states (168 atoms): 14,181 s on 16 vCPUs (Intel Xeon)."]}